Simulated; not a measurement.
{"formula": "CeRh2As2", "space_group": "P4/nmm", "property": "electric field gradients and quadrupole couplings", "method": {"name": "r²SCAN", "program": "dft", "known_error": "In our tests on 74 crystals, none a known magnet or with a U, 83 quadrupole couplings lay typically 10% from the measured ones, but small ones can be far off, and in four salts with nearly degenerate d orbitals Fe's Mössbauer splittings were mostly 1.6 to 3 times too large."}, "notes": ["The gradients are for atoms at rest. Vzz is the tensor's principal value of largest size. A coupling is the size of eQVzz/h, for the isotope's tabulated quadrupole moment Q (Stone, IAEA, INDC(NDS)-0833, 2021). A site's number counts its element's sites in the structure's order.", "Spin–orbit coupling is left out, which can move the gradients at and beside Ce. In our tests it moved some heavy elements' by next to nothing, and Bi's in Bi₂Se₃ by over half.", "The remaining notes are on the crystal's structure and ground state.", "r²SCAN leaves the 4f electron of trivalent Ce at the Fermi level, which can make an insulator a metal. A partly filled 4f shell has several states in r²SCAN, and a calculation can end in one that is up to 0.1 eV per atom above the lowest.", "r²SCAN can give a metal moments that are too large, or that the real one lacks, and can choose the wrong order."], "caution": "Some of these results are doubtful; see the notes after them.", "values": {"sites": {"Ce": {"Vzz_1e21_V_per_m2": null}, "Rh1": {"Vzz_1e21_V_per_m2": -5.17, "asymmetry": 0.01}, "Rh2": {"Vzz_1e21_V_per_m2": -2.97, "asymmetry": 0.0}, "As1": {"Vzz_1e21_V_per_m2": -7.88, "asymmetry": 0.01, "Vzz_axis": "along c", "isotope": "75As", "quadrupole_coupling_size_MHz": 59.3, "highest_NQR_line_MHz": 29.6}, "As2": {"Vzz_1e21_V_per_m2": -2.26, "asymmetry": 0.0, "Vzz_axis": "along c (towards a neighbouring Rh)", "isotope": "75As", "quadrupole_coupling_size_MHz": 17.0, "highest_NQR_line_MHz": 8.51}}}, "structure": {"origin_choice": 2, "cell": {"a": 4.324, "c": 9.763}, "sites": [["Ce", "2c", 0.25, 0.25, 0.2555], ["Rh", "2a", 0.75, 0.25, 0], ["Rh", "2c", 0.25, 0.25, 0.6166], ["As", "2b", 0.75, 0.25, 0.5], ["As", "2c", 0.25, 0.25, 0.8657]], "relaxed_in": "r²SCAN", "starting_structure": "a calculated one from the Materials Project"}, "ground_state": {"method": "r²SCAN", "program": "dft", "energy_above_hull_meV_per_atom": 0, "magnetic_order": "ferrimagnetic"}, "notes_on_the_results": {"notes": ["In 10²¹ V/m², Vzz comes out as −0.06 (asymmetry 0.00) at Ce. That isn't given as a value, since the f shell may be partly filled, and this calculation can't be relied on for which of its orbitals are filled.", "By Löwdin's projections, As1's p orbital along the axis of Vzz holds 1.26 electrons, and the two across it 1.11 each on average; As2's p orbital along the axis of Vzz holds 1.20 electrons, and the two across it 1.19 each on average. These counts move charge from anions to cations, so they compare only between sites with like neighbours, and to about 0.03 electron. In our tests an imbalance of under 0.2 electron followed the gradient poorly.", "At Rh1 and Rh2, a coarser mesh of k-points may change the gradient by up to a quarter, or by 0.04 × 10²¹ V/m² where it is small.", "The gradients are those of the magnetic state, whose order, uneven filling of the orbitals or slight distortion can give a site a gradient or an asymmetry that the structure's symmetry forbids. Where it makes a site's atoms differ, the largest is given. Vzz runs from −0.06 to −0.03 at Ce. An NQR line leaves out the hyperfine field of that order, which would split it."]}, "run_times": {"this_property": ["r²SCAN single point with electric field gradients, with its SCF unconverged (10 atoms, 2,250 k-points, spin-polarised): 7.7 min on 16 vCPUs (AMD EPYC).", "r²SCAN single point with electric field gradients, 2 runs (10 atoms, spin-polarised): 3.0 min (1,024 k-points) and 4.3 min (2,250 k-points) on 16 vCPUs (AMD EPYC).", "r²SCAN single point (10 atoms, 486 k-points, spin-polarised): 1.8 min on 16 vCPUs (AMD EPYC).", "Together these used 4.5 vCPU-hours."]}}